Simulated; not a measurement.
{"formula": "CsAgI2", "space_group": "I4/mcm", "property": "refractive index and optical absorption", "method": {"name": "r²SCAN+rVV10 by independent particles, moved to HSE06's gap, without excitons, local fields, phonons or spin–orbit coupling", "program": "dft", "known_error": "In our tests on 54 crystals with direct gaps over 1.2 eV, it missed the refractive index measured below the gap by 3% on average, while Abbe numbers were about a quarter too high, and absorption near the edge was often only half the measured."}, "notes": ["If p, d or f levels of I form a band edge, spin–orbit coupling mixes them, which can shrink the spread between polarisations.", "The onsets share the error of HSE06's gap. In our tests on 80 compounds of Cu or Ag, HSE06 missed the measured gap by 0.35 eV on average, and was usually too narrow.", "The remaining notes are on the crystal's structure and ground state.", "r²SCAN+rVV10 puts Cu's and Ag's filled d levels too high, so such a compound's gap is typically 1 to 2 eV too narrow, and can close.", "With spin–orbit coupling a gap in r²SCAN+rVV10 is usually too narrow, so it needn't be nearer the real one than the gap without."], "caution": "Some of these results are doubtful; see the notes after them.", "structure": {"cell": {"a": 8.776, "c": 8.003}, "sites": [["Cs", "4a", 0, 0, 0.25], ["Ag", "4b", 0, 0.5, 0.25], ["I", "8h", 0.1678, 0.6678, 0]], "relaxed_in": "r²SCAN+rVV10", "starting_structure": "a calculated one from the Alexandria database"}, "values": {"refractive_index_at_long_wavelengths": 2.01, "electronic_permittivity": 4.05, "refractive_index_at_589_nm": 2.08, "refractive_index_at_589_nm_by_polarisation": {"across c": 2.04, "along c": 2.15}, "birefringence_at_long_wavelengths": 0.091, "birefringence_at_589_nm": 0.106, "abbe_number": 20, "onset_of_direct_absorption_at_1_per_μm_eV": 3.8, "onset_above_band_gap_eV": 0.05, "onset_of_direct_absorption_at_10_per_μm_eV": 4.57, "direct_absorption_at_589_nm_per_μm": 0, "efficiency_of_an_ideal_solar_cell_0.5_μm_thick_by_direct_absorption_percent": 0.3}, "ground_state": {"method": "r²SCAN+rVV10", "program": "dft", "energy_above_hull_meV_per_atom": 6, "magnetic_order": "none"}, "notes_on_the_results": {"notes": ["Every transition is moved up by 0.60 eV, which makes the least direct gap 3.76 eV, as in HSE06. That is also its band gap.", "The transition across r²SCAN+rVV10's least direct gap, at Γ, is allowed: its Kane energy 2|p|²/m is 3.17 eV, as a mean over polarisations (4.8 across c and 0.00 along c). That is summed over the 2 transitions within about 0.03 eV of the lowest.", "Some polarisation reaches 1 per μm at 3.78 eV, and at 4.11 eV all of them do, a spread of 0.33 eV. By axis, it is first reached at 3.78 eV across c and 4.11 eV along c.", "Up to 11 eV, the mean ε₂, smoothed by 0.1 eV, has peaks of 4.6 at 5.3 eV and 6.7 at 7.5 eV.", "Spin–orbit coupling, which is left out, narrows the least direct gap by 0.32 eV, and may move the onsets by as much."]}, "run_times": {"this_property": ["HSE06 single point with band energies (8 atoms, 3×3×3 k-mesh, bands at 5 k-points): 11 s on 16 vCPUs (AMD EPYC).", "r²SCAN+rVV10 single point with independent-particle optics (8 atoms, 4×4×4 k-mesh, 115 bands, k·p interpolation between the k-points): 79 s on 4 vCPUs (Intel Xeon).", "r²SCAN+rVV10 single point with independent-particle optics (8 atoms, 4×4×4 k-mesh, 1 k-point for the optics, 21 empty bands): 27 s on 4 vCPUs (Intel Xeon).", "Together these used 10 vCPU-minutes."]}}